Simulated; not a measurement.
{"formula": "Mg3Al2Si3O12", "space_group": "Ia-3d", "property": "band gap under pressure", "method": {"name": "r²SCAN, from cells of slightly less and more volume with the shape and atoms relaxed, at 0 K", "program": "dft", "known_error": "In our tests of r²SCAN on nine mostly stiff crystals without moments, the gap's dE/d ln V was on average 1.0 eV from the measured one and its dE/dP 7 meV per GPa, though a soft crystal's error per GPa can be many times that."}, "notes": ["The remaining notes are on the crystal's structure and ground state.", "The gap in r²SCAN is typically 20 to 30% too narrow, by our tests."], "structure": {"cell": {"a": 11.449}, "sites": [["Mg", "24c", 0.125, 0, 0.25], ["Al", "16a", 0, 0, 0], ["Si", "24d", 0.375, 0, 0.25], ["O", "96h", 0.033, 0.5506, 0.3467]], "relaxed_in": "r²SCAN", "starting_structure": "a measured one from the Crystallography Open Database"}, "values": {"gap_slope_with_pressure_meV_per_GPa": 47.3, "gap_slope_with_log_volume_eV": -8.33, "least_direct_gap_slope_with_log_volume_eV": -9.37, "hydrostatic_bulk_modulus_GPa": 176}, "measured": ["The measured bulk modulus is 172.8 GPa, by Brillouin spectroscopy, on a single crystal (O'Neill et al., Physics and Chemistry of Minerals, 1991).", "Crystals usually soften as they warm, so a modulus that is measured at room temperature tends to lie below the true one at 0 K.", "Measured: bulk modulus 175 GPa (garnet, adiabatic).", "Measured: bulk modulus 175 GPa (garnet, 298 K, adiabatic).", "Measured: bulk modulus 179 GPa (garnet, 300 K, natural sample, K' fixed at 4, high-pressure compression)."], "ground_state": {"method": "r²SCAN", "program": "dft", "energy_above_hull_meV_per_atom": 17, "band_gap_eV": 6.04, "magnetic_order": "none"}, "notes_on_the_results": {"notes": ["With 2% less and more volume (steps of 0.02 in ln V), and the shape and atoms relaxed, the pressure changes by +3.67 and −3.37 GPa, which is a bulk modulus of 176 GPa.", "The r²SCAN gap changes by +167 meV when squeezed and by −166 meV when stretched, so dE/d ln V is −8.33 eV and dE/dP is 47.3 meV per GPa.", "The least direct gap changes by +188 meV when squeezed and by −187 meV when stretched, so its dE/d ln V is −9.37 eV and its dE/dP is 53.2 meV per GPa."]}, "run_times": {"this_property": ["r²SCAN relaxation in a fixed cell, 3 runs (80 atoms, 4×4×4 k-mesh): from 26 s (1 step) to 55 s (4 steps) on 16 vCPUs (AMD EPYC), summing to 2.0 min.", "r²SCAN single point with band energies, 6 runs (80 atoms, 3×3×3 k-mesh, bands at 16 k-points): 20 to 22 s each on 16 vCPUs (AMD EPYC), summing to 2.1 min.", "Together these used 66 vCPU-minutes."]}}